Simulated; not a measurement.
{"material": "amorphous GeO₂", "defect": "Gd in place of Ge", "method": "These results are calculated by density functional theory, in the hybrid HSE06 unless a key names another functional. The film is modelled by 6 periodic cells, with no surface, which were chosen from 11 for a low energy and a wide gap. First the learned potential PET-MAD-S 1.6 quenched them from the melt at about 60 K/ps, with springs to keep hot anions from pairing. r²SCAN then aged each by keeping whichever of over 100 local disturbances lowered it, and r²SCAN+rVV10 relaxed it to zero stress. Plain r²SCAN then relaxed its atoms once more. Each site is a random Ge atom of a cell. The film only relaxes about the defect, and isn't melted or annealed with it, so an impurity that was there during growth may be bonded otherwise. Our plane-wave PAW DFT code relaxed each charge at fixed volume and spin, first in r²SCAN (500 eV) from distorted starts and from the neighbouring charges' structures, and then in HSE06 (450 eV) from the best of those, at the k-point (¼, ¼, ¼), with Γ too for the band edges. Spin–orbit coupling and zero-point motion are left out. Charged cells have Kumagai and Oba's correction, and vertical levels that of Gake et al., both in our own code, with the film's dielectric constants from perturbation theory in r²SCAN, at Γ in one to three of its cells.", "known_error": "In our tests, mostly on vacancies, H and main-group guests in oxides and nitrides, a site's thermodynamic level in HSE06 moved by 0.05 eV in VASP at the same structures (root mean square), by 0.2 in a cell four times as large, and by 0.2 with 60% more starts, which moved a mean of six sites by 0.1. Most hardly moved, and a few by 1 eV or more. Those starts moved HSE06's vertical levels by 0.4 eV, and formation energies in both HSE06 and r²SCAN by 0.2, apart from two sites in Si₃N₄. Where we compared them, HSE06's gaps of such cells lay from about 1.5 eV under measured ones (SiO₂ and AlN) to about 1 over (Nb₂O₅), so whether a level near an edge is in a real film's gap isn't settled.", "check_against_measurements": "In HSE06, eleven vertical levels in amorphous oxides were 0.9 eV from measured absorption, photoemission and detrapping energies (root mean square), which misses our bar of 0.6, though an absorption also has the attraction that these leave out. The error in a change was 1.2 eV, against 2.1 for predicting none. HSE06's thermodynamic levels in two silicate glasses failed against redox potentials in melts: under 80% of pairs were in order, and changes were worse than predicting none. A melt compensates each charge and these cells don't, and the errors follow the defect's charge, by about 1 eV for each unit.", "warnings": ["Where a relaxed state has an unpaired hole on the film's anions, its spin was only tried parallel to the 4f shell's."], "definitions": "A level is the Fermi level at which two relaxed charges are equal in energy, whatever barrier lies between them. A vertical level keeps the atoms of its first charge, and has no attraction between electron and hole. Each method's edges are its own highest filled and lowest empty levels of the same cell with nothing added. They can be tail states, and they and the film's own traps can lie on the miscoordinated atoms that a fast quench leaves. U is the level at which a charge gains an electron less that at which it loses one. It is given only at sites where every carrier is on or beside the defect, and the spin on the Gd changes in both steps with no bond between anions made or broken, so its mean needn't be the difference of the mean levels. A carrier counts as spread if under about half of it lies in a sphere of 15 atoms' volume. So small a cell can't hold a shallow, hydrogen-like state. A state with no unpaired electron is spin-restricted. Each method has its own state of each charge, which is the lowest that it found, except that one with a spread carrier has to be 0.7 eV lower to count, and one with a carrier trapped elsewhere 0.5 eV. Charges that weren't tried can be lower, as the film itself can trap further carriers. A bond is any contact within 0.45 Å of the covalent radii's sum that no third atom bridges at over 80°. Formation energies have the Fermi level at the method's own valence edge, and exchange atoms with hcp Gd and Ge. They leave out what the glass itself gained, where undoing the defect shows a gain. If the Gd held all the change, its formal valence would be the charge plus 4. An atom's spin or share is that in its Voronoi cell.", "charges_tried": ["0", "−1"], "site": "4 of 6", "place_angstrom": [2.1, 11.96, 1.6], "bonds_of_the_Ge_that_was_there_in_r2scan": "O at 1.74, O at 1.74, O at 1.74, O at 1.75 Å", "the_host_cells_atoms_by_number_of_bonds_in_r2scan": {"Ge": {"4": 35, "5": 1}, "O": {"2": 71, "3": 1}}, "structure_before_relaxing_made_from_the_r2scan_host": {"lattice_angstrom": [[11.869, 0.055, -0.05], [0.055, 12.059, -0.165], [-0.05, -0.165, 12.231]], "positions_angstrom": {"Ge1": [2.55, 2.88, 2.69], "Ge2": [0.16, 8.13, 9.55], "Ge3": [2.22, 9.86, 6.77], "Ge4": [2.23, 8.12, 4.3], "Ge5": [9.19, 2.96, 6.04], "Ge6": [11.21, 7.44, 3.66], "Ge7": [11.16, 3.97, 8.07], "Ge8": [5.9, 1.23, 11.0], "Ge9": [8.82, 8.25, 9.52], "Ge10": [4.68, 5.85, 8.45], "Ge11": [6.89, 10.37, 10.67], "Ge12": [6.5, 4.24, 6.69], "Ge13": [1.86, 4.73, -0.04], "Ge14": [11.54, 9.73, 1.49], "Ge15": [11.7, 7.22, 0.14], "Ge16": [7.9, 3.45, 0.23], "Ge17": [6.11, 8.48, 0.77], "Ge18": [5.13, 2.55, 4.39], "Ge19": [2.7, 9.53, 9.87], "Ge20": [6.92, 7.27, 6.94], "Ge21": [1.34, 5.29, 4.46], "Ge22": [8.05, 2.07, 3.3], "Ge23": [4.08, 11.91, 5.46], "Ge24": [1.48, 6.04, 7.77], "Ge25": [4.33, 10.14, 2.8], "Ge26": [8.66, 8.74, 4.87], "Ge27": [9.0, 0.45, 7.82], "Ge28": [9.6, 11.22, 3.54], "Ge29": [2.97, 0.39, 11.22], "Ge30": [4.07, 6.73, 11.26], "Ge31": [6.05, 11.85, 8.08], "Ge32": [10.84, 10.35, 6.32], "Ge33": [8.56, 6.64, -0.04], "Ge34": [0.94, 2.29, 9.94], "Ge35": [9.85, 2.2, 10.27], "O36": [4.37, 1.22, 11.84], "O37": [3.28, 5.21, 11.53], "O38": [9.49, 7.68, 3.72], "O39": [2.87, 8.48, 5.87], "O40": [5.21, 7.05, 7.27], "O41": [9.08, 0.69, 3.06], "O42": [11.48, 9.03, -0.09], "O43": [8.48, 9.67, 10.5], "O44": [2.34, 1.27, 9.86], "O45": [1.59, 5.37, 6.18], "O46": [4.82, 11.51, 6.96], "O47": [8.25, 10.3, 4.19], "O48": [10.06, 11.11, 7.69], "O49": [2.01, 1.22, 2.9], "O50": [0.86, 10.82, 2.06], "O51": [10.17, 6.46, 0.57], "O52": [7.54, 5.65, 6.63], "O53": [7.71, 5.16, 0.26], "O54": [5.86, 9.32, 11.59], "O55": [7.14, 8.13, 5.43], "O56": [6.97, 11.96, 11.39], "O57": [2.97, 5.57, 8.55], "O58": [11.41, 1.43, 10.43], "O59": [11.81, 8.03, 2.08], "O60": [10.42, 8.44, 8.9], "O61": [5.25, 6.39, 10.01], "O62": [7.65, 2.96, 6.9], "O63": [6.16, 10.44, 9.09], "O64": [4.88, 11.04, 4.17], "O65": [0.99, 5.97, 0.82], "O66": [6.55, 1.58, 4.04], "O67": [5.6, 1.16, 9.27], "O68": [3.53, 10.83, 10.68], "O69": [0.2, 6.82, 10.7], "O70": [10.42, 4.11, 6.49], "O71": [7.63, 2.86, 1.83], "O72": [0.49, 8.37, 4.62], "O73": [2.22, 3.44, 1.09], "O74": [8.57, 6.8, 10.47], "O75": [0.52, 10.03, 7.06], "O76": [4.27, 3.02, 2.95], "O77": [3.05, 8.03, 10.7], "O78": [5.58, 4.02, 5.22], "O79": [4.06, 1.57, 5.38], "O80": [1.22, 7.71, 8.17], "O81": [4.9, 7.24, 0.55], "O82": [5.77, 9.34, 2.24], "O83": [9.91, 8.88, 6.08], "O84": [9.36, 2.65, 11.87], "O85": [0.59, 2.75, 8.27], "O86": [3.69, 11.22, 1.59], "O87": [1.74, 0.5, 0.17], "O88": [1.66, 3.67, 3.96], "O89": [2.48, 11.26, 5.71], "O90": [5.43, 4.32, 8.06], "O91": [10.85, 11.23, 4.78], "O92": [9.81, 1.43, 6.62], "O93": [7.74, 8.15, 8.17], "O94": [8.78, 1.07, 9.45], "O95": [2.99, 9.04, 3.05], "O96": [2.46, 6.46, 3.79], "O97": [8.94, 3.17, 4.34], "O98": [7.73, 7.87, 0.89], "O99": [10.05, 10.32, 2.1], "O100": [0.96, 9.63, 10.01], "O101": [9.92, 3.64, 9.26], "O102": [11.85, 5.51, 8.38], "O103": [7.47, 12.08, 7.09], "O104": [0.98, 3.76, 10.89], "O105": [3.17, 9.77, 8.22], "O106": [11.57, 5.76, 3.92], "O107": [6.6, 2.77, 11.36], "Gd108": [2.1, 11.96, 1.6]}}, "gap_in_hse06_ev": 5.14, "gap_in_r2scan_ev": 3.87, "levels": [{"charges": "0/−1", "above_valence_edge_in_hse06_ev": 1.87, "below_conduction_edge_in_hse06_ev": 3.27, "above_valence_edge_in_r2scan_ev": 1.12, "notes_on_hse06": ["Here the spin changes on the atoms beside the Gd, and hardly on the Gd itself."]}], "vertical_levels": [{"from_charge": "0", "to_charge": "−1", "above_valence_edge_in_hse06_ev": 4.11, "below_conduction_edge_in_hse06_ev": 1.02}, {"from_charge": "−1", "to_charge": "0", "above_valence_edge_in_hse06_ev": 0.48, "below_conduction_edge_in_hse06_ev": 4.66}], "states_in_hse06": [{"charge": "0", "unpaired_electrons": 8, "carriers": "on or beside the defect", "lowest_of_the_charges_tried_at_fermi_levels": "below 1.87 eV", "formation_energy_in_r2scan_ev": -1.9, "bonds_of_the_added_Gd": "O at 2.13, O at 2.17, O at 2.19, O at 2.28, O at 2.54 Å", "atoms_with_most_spin": [{"atom": "Gd108", "spin": 6.97}, {"atom": "O87", "spin": 0.55, "from_the_added_atom_angstrom": 2.3, "bonds": "Ge at 1.75, Gd at 2.28 Å"}, {"atom": "O49", "spin": 0.43, "from_the_added_atom_angstrom": 2.2, "bonds": "Ge at 1.73, Gd at 2.19 Å"}], "unpaired_electrons_tried_in_either_method": [8], "starts": {"HSE06": 3, "r²SCAN": 10}, "largest_force_ev_per_angstrom": 0.036, "relaxed_positions_of_atoms_that_moved_over_0.15_angstrom": {"Ge1": [2.85, 3.21, 2.66], "Ge2": [0.05, 8.09, 9.64], "Ge3": [2.12, 10.11, 6.79], "Ge4": [2.22, 8.29, 4.36], "Ge5": [9.41, 2.9, 6.16], "Ge6": [11.23, 7.43, 3.43], "Ge7": [11.41, 3.83, 8.2], "Ge8": [5.86, 1.14, 11.39], "Ge12": [6.7, 4.26, 6.73], "Ge14": [11.12, 9.61, 1.05], "Ge15": [11.44, 7.0, 0.07], "Ge18": [5.38, 2.53, 4.32], "Ge19": [2.48, 9.67, 9.96], "Ge21": [1.46, 5.47, 4.43], "Ge22": [8.35, 2.2, 3.29], "Ge23": [4.29, 11.9, 5.6], "Ge25": [4.64, 10.2, 3.11], "Ge26": [8.7, 8.68, 4.7], "Ge28": [9.55, 11.21, 3.34], "Ge29": [2.88, 0.3, 11.75], "Ge30": [3.97, 6.82, 11.11], "Ge31": [5.93, 12.08, 8.35], "Ge32": [10.74, 10.36, 6.12], "Ge33": [8.39, 6.55, -0.22], "Ge34": [0.98, 2.11, 10.18], "O36": [4.38, 0.95, 12.25], "O37": [2.97, 5.42, 11.16], "O38": [9.5, 7.62, 3.55], "O39": [2.65, 8.62, 6.01], "O41": [9.23, 0.75, 2.92], "O42": [10.74, 8.7, -0.38], "O44": [2.37, 1.12, 10.29], "O45": [1.19, 5.83, 6.08], "O46": [4.58, 12.04, 7.28], "O48": [9.7, 10.9, 7.41], "O49": [1.93, 1.74, 2.67], "O50": [0.63, 10.47, 1.35], "O51": [9.97, 6.1, 0.32], "O53": [7.5, 5.08, -0.14], "O55": [7.2, 8.07, 5.29], "O56": [7.03, 11.9, 11.57], "O57": [3.06, 5.58, 8.15], "O58": [11.41, 1.26, 10.56], "O59": [11.54, 7.95, 1.76], "O60": [10.36, 8.3, 8.86], "O62": [7.89, 3.04, 7.02], "O63": [5.96, 10.6, 9.26], "O64": [5.19, 10.68, 4.71], "O65": [0.79, 5.85, 0.82], "O66": [6.82, 1.64, 3.91], "O67": [5.67, 1.32, 9.65], "O68": [3.19, 10.7, 11.15], "O70": [10.74, 3.91, 6.6], "O71": [8.21, 3.35, 2.02], "O72": [0.46, 8.51, 4.28], "O73": [2.81, 4.01, 1.15], "O74": [8.34, 6.87, 10.34], "O75": [0.42, 10.34, 6.93], "O76": [4.57, 3.11, 2.92], "O77": [3.09, 8.1, 10.35], "O78": [5.8, 3.93, 5.28], "O79": [4.26, 1.45, 5.1], "O81": [4.69, 7.29, 0.46], "O82": [5.77, 9.09, 2.4], "O83": [10.02, 8.8, 5.84], "O84": [9.23, 2.51, 11.81], "O85": [0.78, 2.57, 8.5], "O86": [4.03, 11.53, 2.25], "O87": [1.74, 0.66, 0.79], "O88": [2.12, 3.94, 4.09], "O89": [2.6, 11.36, 5.6], "O90": [5.58, 4.38, 8.05], "O91": [10.87, 11.2, 4.53], "O92": [9.82, 1.28, 6.64], "O93": [7.71, 8.31, 8.04], "O94": [8.86, 0.92, 9.45], "O95": [2.99, 9.43, 3.3], "O96": [2.61, 6.68, 3.85], "O97": [9.23, 3.13, 4.47], "O98": [7.59, 7.69, 0.85], "O99": [9.76, 10.27, 1.88], "O100": [0.75, 9.61, 10.16], "O101": [10.08, 3.49, 9.29], "O102": [12.1, 5.36, 8.54], "O103": [7.26, 12.24, 7.23], "O104": [0.92, 3.52, 11.2], "O105": [2.88, 10.21, 8.34], "O106": [11.75, 5.8, 3.66], "O107": [6.38, 2.59, 12.11], "Gd108": [1.89, 11.62, 2.62]}}, {"charge": "−1", "unpaired_electrons": 7, "carriers": "on or beside the defect", "lowest_of_the_charges_tried_at_fermi_levels": "above 1.87 eV", "formation_energy_in_r2scan_ev": -0.78, "correction_included_in_hse06_ev": 0.14, "bonds_of_the_added_Gd": "O at 2.13, O at 2.14, O at 2.15, O at 2.21, O at 2.68 Å", "atoms_with_most_spin": [{"atom": "Gd108", "spin": 6.98}], "unpaired_electrons_tried_in_either_method": [7], "starts": {"HSE06": 2, "r²SCAN": 13}, "largest_force_ev_per_angstrom": 0.015, "relaxed_positions_of_atoms_that_moved_over_0.15_angstrom": {"Ge1": [2.7, 3.11, 2.88], "Ge2": [0.1, 8.1, 9.76], "Ge3": [2.17, 10.2, 6.77], "Ge4": [2.15, 8.58, 4.21], "Ge5": [9.33, 2.9, 5.99], "Ge6": [11.21, 7.51, 3.5], "Ge12": [6.64, 4.25, 6.76], "Ge14": [10.9, 9.59, 1.07], "Ge15": [11.42, 6.95, 0.16], "Ge18": [5.31, 2.61, 4.47], "Ge19": [2.54, 9.67, 9.97], "Ge21": [1.58, 5.72, 4.41], "Ge23": [4.19, 12.02, 5.52], "Ge24": [1.5, 6.24, 7.77], "Ge25": [4.42, 10.42, 2.74], "Ge28": [9.4, 11.08, 3.43], "Ge29": [2.94, 0.51, 11.33], "Ge33": [8.36, 6.55, -0.04], "O37": [2.99, 5.39, 11.39], "O39": [2.78, 8.88, 5.8], "O41": [9.02, 0.57, 2.9], "O42": [10.62, 8.61, -0.34], "O45": [1.54, 6.22, 6.06], "O46": [4.86, 11.32, 6.94], "O47": [8.14, 10.22, 4.29], "O49": [1.83, 1.7, 3.2], "O50": [0.17, 10.74, 1.23], "O51": [9.95, 6.07, 0.47], "O52": [7.66, 5.67, 6.87], "O53": [7.45, 5.1, 0.2], "O54": [5.87, 9.37, 11.74], "O55": [7.16, 7.98, 5.46], "O57": [2.98, 5.52, 8.35], "O59": [11.53, 7.98, 1.81], "O60": [10.39, 8.28, 8.99], "O62": [7.8, 2.97, 6.86], "O65": [0.72, 5.76, 0.91], "O66": [6.72, 1.63, 4.1], "O68": [3.36, 10.88, 10.89], "O69": [0.28, 6.74, 10.84], "O70": [10.57, 4.02, 6.45], "O72": [0.37, 8.66, 4.31], "O73": [2.6, 3.81, 1.3], "O74": [8.34, 6.82, 10.5], "O75": [0.46, 10.17, 6.91], "O76": [4.45, 2.95, 3.03], "O77": [3.17, 8.14, 10.51], "O78": [5.81, 4.11, 5.23], "O79": [4.38, 1.67, 5.62], "O80": [1.23, 7.82, 8.41], "O82": [5.62, 9.2, 2.38], "O86": [3.96, 11.53, 1.56], "O87": [1.76, 0.98, 0.21], "O88": [2.28, 4.19, 4.21], "O89": [2.51, 11.63, 5.78], "O91": [10.7, 11.19, 4.63], "O95": [2.76, 9.75, 3.08], "O96": [2.53, 6.98, 3.63], "O97": [9.16, 3.04, 4.27], "O98": [7.6, 7.76, 0.97], "O99": [9.54, 10.02, 2.05], "O100": [0.83, 9.59, 10.32], "O104": [0.96, 3.59, 11.09], "O105": [2.9, 10.13, 8.33], "O106": [11.78, 5.91, 3.8], "O107": [6.7, 2.72, 11.23], "Gd108": [1.82, 11.95, 1.88]}}]}